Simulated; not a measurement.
{"formula": "MoPd4Pt4", "space_group": "I4/mmm", "property": "Bader charges", "method": {"name": "r²SCAN, with Bader's analysis of the density", "program": "our DFT code", "known_error": "In our tests on over 100 crystals, our DFT code's and VASP's mean charges of an element differed by 0.01 e in the median, and by about 0.3 e at most, in perchlorates, where our DFT code's match a calculation with all the electrons."}, "notes": ["A Bader charge is not an oxidation state: in a salt it's usually smaller, and in an alloy it also counts how the atoms share the space.", "Our own script averages the atoms' charges, and gives any maximum of the density on a bond between two like atoms of a non-metal or metalloid to those atoms.", "Electrons between the atoms, as in an electride, count as an atom's unless the density has a maximum there.", "The values leave out spin–orbit coupling."], "structure": {"cell": {"a": 8.318, "c": 3.902}, "sites": [["Mo", "2a", 0, 0, 0], ["Pd", "8h", 0.3383, 0.3383, 0], ["Pt", "8i", 0.3279, 0, 0]], "relaxed_in": "r²SCAN", "starting_structure": "a calculated one, made by putting other elements into a structure from the Materials Project or the Crystallography Open Database and relaxing it with the learned potential PET-OMat"}, "values": {"mean_charges_e": {"Mo": 1.26, "Pd": -0.05, "Pt": -0.26}, "mean_basin_volumes_Å3": {"Mo": 12.4, "Pd": 14.1, "Pt": 16.5}}, "ground_state": {"method": "r²SCAN", "program": "our DFT code", "energy_above_hull_meV_per_atom": 9, "magnetic_order": "none"}, "notes_on_the_results": {"notes": ["The remaining notes are on the crystal's structure and ground state.", "Another structure of this formula, one from Alexandria in space group I4/mmm too but with its atoms arranged differently, lies 8 meV per atom below the crystal."]}, "run_times": {"this_property": ["Our DFT code, r²SCAN single point with Bader charges (9 atoms, 648 k-points): 29 s on 4 vCPUs (AMD EPYC)."]}}